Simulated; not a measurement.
{"formula": "Li4MgTeO6", "space_group": "C2", "property": "effective masses", "method": {"name": "r²SCAN without spin–orbit coupling or phonons, as the bare bands' conductivity masses, averaged over each edge's carriers at 300 K", "program": "The DFT code and BoltzTraP2 26.3.1", "known_error": "In our tests against HSE06 with spin–orbit coupling, r²SCAN's mean masses were 8% off for the electrons of 12 semiconductors and 13% off for the holes of nine, which were mostly too light."}, "notes": ["A carrier's mass is the harmonic mean over directions.", "The distance to the next band is the least at one k-point, among the states within 0.1 eV of the edge.", "Coordinates of k are in the reciprocal axes of the conventional cell.", "The remaining notes are on the crystal's structure and ground state.", "The gap in r²SCAN is typically 20 to 30% too narrow, by our tests."], "values": {"electron_mass_mₑ": 0.68, "electron_masses_by_direction_mₑ": {"at 10° from [101]": 0.58, "along b": 0.66, "at 10° from [10−1]": 0.86}, "electron_density_of_states_mass_mₑ": 0.67, "effective_density_of_conduction_states_at_300_K_per_cm3": 1.4e+19, "conduction_bottom_at": "Γ", "distance_to_the_next_conduction_band_eV": 3.44, "hole_mass_mₑ": 2.4, "hole_masses_by_direction_mₑ": {"at 2° from [101]": 1.4, "along b": 2.3, "at 2° from [10−1]": 7.9}, "hole_density_of_states_mass_mₑ": 3.2, "effective_density_of_valence_states_at_300_K_per_cm3": 1.5e+20, "valence_top_at": "zone-boundary point k = (0, 1, 0)", "distance_to_the_next_valence_band_eV": 0.02}, "structure": {"cell": {"a": 5.16, "b": 8.888, "c": 5.129, "beta": 110.13}, "sites": [["Li", "2a", 0, 0, 0], ["Li", "2a", 0, 0.3222, 0], ["Li", "2a", 0, 0.6575, 0], ["Li", "2b", 0, 0.16, 0.5], ["Mg", "2b", 0, 0.8276, 0.5], ["Te", "2b", 0, 0.4935, 0.5], ["O", "4c", 0.2242, 0.6504, 0.7333], ["O", "4c", 0.2312, 0.4902, 0.2751], ["O", "4c", 0.2381, 0.342, 0.7323]], "relaxed_in": "r²SCAN", "starting_structure": "a calculated one from the Open Quantum Materials Database"}, "ground_state": {"method": "r²SCAN", "program": "dft", "energy_above_hull_meV_per_atom": 0, "magnetic_order": "none"}, "run_times": {"this_property": ["r²SCAN single point with band energies, 5 runs (12 atoms, 100 k-points): from 11 s (bands at 150 k-points) to 20 s (bands at 320 k-points) on 16 vCPUs (Intel Xeon), summing to 79 s.", "BoltzTraP2, band interpolation and Boltzmann transport (12 atoms, 6 bands, 612 irreducible k-points): 13 s on 4 vCPUs (AMD EPYC).", "Together these used 22 vCPU-minutes."]}}